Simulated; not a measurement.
{"formula": "Nb12PtIn3", "space_group": "Pmmm", "property": "relaxed structure and formation energy", "method": {"name": "r²SCAN", "program": "dft", "known_error": "On alloys and other crystals with few anions or none in our tests, it missed measured formation enthalpies by 0.05 eV per atom and volumes by 1.5% on average. Its competing phases and elements may have used any of our builds. Put on one zero, their energies agreed within 0.13 meV per atom in nine of ten, but about one magnetic run in fifty ended in another state."}, "notes": ["A learned potential took the relaxation's first steps, and DFT finished it. No distortion of lower symmetry was looked for, except any that an order of spins or orbitals brings, so the crystal may be unstable against one.", "The values with spin–orbit coupling rest on a further run, with no atom moved. All the others leave it out.", "The hull is built from a list of measured and predicted phases of these elements, in the same method. Most of those were relaxed by a learned potential and then loosely by DFT, which in a few left the potential's cell as it was.", "In our tests the cohesive energies of 22 transition metals missed by 0.4 eV per atom on average, and a compound carries its elements' errors in proportion.", "The states at the Fermi level are averaged over about 0.1 eV.", "A label such as Nb1 counts that element's sites, in the structure's order.", "The formation energy is relative to bcc Nb, fcc Pt and tetragonal In.", "Our list of phases has no other structure of this formula, so none was compared."], "structure": {"cell": {"a": 5.255, "b": 5.254, "c": 10.613}, "sites": [["Nb", "2m", 0, 0.2564, 0], ["Nb", "2n", 0, 0.2438, 0.5], ["Nb", "2s", 0.5, 0, 0.1165], ["Nb", "2s", 0.5, 0, 0.3694], ["Nb", "4x", 0.2553, 0.5, 0.2437], ["Pt", "1f", 0.5, 0.5, 0], ["In", "1h", 0.5, 0.5, 0.5], ["In", "2q", 0, 0, 0.2502]], "relaxed_in": "r²SCAN", "before_relaxation": {"source": "a calculated one from the Alexandria database", "space_group": "Pmmm", "cell": {"a": 5.287, "b": 5.292, "c": 10.639}, "sites": [["Nb", "2m", 0, 0.2559, 0], ["Nb", "2n", 0, 0.2455, 0.5], ["Nb", "2s", 0.5, 0, 0.1184], ["Nb", "2s", 0.5, 0, 0.3703], ["Nb", "4x", 0.2547, 0.5, 0.2433], ["Pt", "1f", 0.5, 0.5, 0], ["In", "1h", 0.5, 0.5, 0.5], ["In", "2q", 0, 0, 0.2509]]}}, "values": {"formation_energy_eV_per_atom": -0.16, "energy_above_hull_meV_per_atom": 22, "cohesive_energy_eV_per_atom": 5.79, "band_gap_eV": 0.0, "states_at_fermi_level_per_eV_per_atom": 1.14, "unenhanced_sommerfeld_coefficient_mJ_per_K2_per_mol_of_atoms": 2.7, "density_g_per_cm3": 9.38, "volume_Å3_per_atom": 18.31, "magnetic_order": "none", "formation_energy_with_spin_orbit_eV_per_atom": -0.166, "band_gap_with_spin_orbit_eV": 0.0, "states_at_fermi_level_with_spin_orbit_per_eV_per_atom": 1.12, "dimensions_of_bonding": 3, "is_polar": false, "nearest_neighbours_Å": {"Nb–Nb": 2.47, "Nb–Pt": 2.89, "Nb–In": 2.92}, "neighbours": {"Nb1 and Nb3": "10 Nb (2 at 2.47 to 2.69 and 8 at 3.18 to 3.22 Å), 2 Pt at 2.90 to 2.92 Å and 2 In at 2.98 to 2.99 Å", "Nb2 and Nb4": "10 Nb (2 at 2.56 to 2.77 and 8 at 3.21 to 3.32 Å) and 4 In at 2.92 to 2.97 Å", "Nb5": "10 Nb (2 at 2.57 to 2.68 and 8 at 3.18 to 3.32 Å), 1 Pt at 2.89 Å and 3 In (2 at 2.95 and 1 at 3.01 Å)", "Pt": "12 Nb (4 at 2.89, 4 at 2.90 and 4 at 2.92 Å) [distorted icosahedron]", "In1 and In2": "12 Nb at 2.92 to 3.01 Å [icosahedron]"}, "lowest_mixture_of_other_formulas": [{"formula": "Nb3In", "space_group": "P4/mmm", "share_of_atoms": 0.622, "formation_energy_eV_per_atom": -0.085, "structure_is_from": "Alexandria"}, {"formula": "Nb13Pt3", "space_group": "Fm-3", "share_of_atoms": 0.333, "formation_energy_eV_per_atom": -0.37, "structure_is_from": "our own calculations"}, {"formula": "Nb2In5", "space_group": "P4/mbm", "share_of_atoms": 0.045, "formation_energy_eV_per_atom": -0.135, "structure_is_by_analogy": true}], "energy_above_that_mixture_meV_per_atom": 22}, "notes_on_the_results": {"notes": ["No lower state came from starting with parallel or opposed spins."]}, "run_times": {"relaxation_and_ground_state": ["The learned potential PET-MAD, first guess at the structure, which DFT may not use (16 atoms): 14 s on 4 vCPUs (Intel Xeon).", "r²SCAN single point, 2 runs (16 atoms): 25 s (144 k-points, light settings) and 42 s (36 k-points, spin-polarised) on 4 vCPUs (Intel Xeon).", "r²SCAN single point, 22 runs (16 atoms): from 9 s (294 k-points) to 35 s (144 k-points, spin-polarised, light settings) on 16 vCPUs, summing to 6.3 min.", "r²SCAN relaxation (16 atoms, 144 k-points, 6 steps): 31 s on 16 vCPUs (Intel Xeon).", "r²SCAN single point with band energies (16 atoms, 168 k-points, bands at 162 k-points): 40 s on 16 vCPUs (Intel Xeon).", "r²SCAN single point with density of states (16 atoms, 64 k-points, 512-point k-mesh for the density of states): 13 s on 16 vCPUs (AMD EPYC).", "r²SCAN+SOC single point with density of states (16 atoms, 64 k-points, 512-point k-mesh for the density of states): 62 s on 16 vCPUs (Intel Xeon).", "Together these used 2.4 vCPU-hours."]}}